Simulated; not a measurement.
{"formula": "Cs2NaTlSb2", "space_group": "Ibam", "property": "effective masses", "method": {"name": "r²SCAN+rVV10 without spin–orbit coupling or phonons, as the bare bands' conductivity masses, averaged over each edge's carriers at 300 K", "program": "The DFT code and BoltzTraP2 26.3.1", "known_error": "Without spin–orbit coupling, masses in compounds of Tl, Pb, Bi, Po or At can be far off, and in our tests on two lead chalcogenides were about four times the measured ones or more."}, "notes": ["A carrier's mass is the harmonic mean over directions.", "The distance to the next band is the least at one k-point, among the states within 0.1 eV of the edge.", "Spin–orbit coupling on its heavy atoms can change the masses markedly.", "Coordinates of k are in the reciprocal axes of the conventional cell.", "The remaining notes are on the crystal's structure and ground state.", "The ground state's two gaps alone don't show whether spin–orbit coupling has inverted the bands.", "With spin–orbit coupling a gap in r²SCAN+rVV10 is usually too narrow, unless the bands are inverted, so it needn't be nearer the real one than the gap without."], "caution": "Some of these results are doubtful; see the notes after them.", "structure": {"cell": {"a": 7.41, "b": 17.164, "c": 7.42}, "sites": [["Cs", "8j", 0.24, 0.1702, 0], ["Na", "4a", 0, 0, 0.25], ["Tl", "4b", 0.5, 0, 0.25], ["Sb", "8j", 0.2247, 0.4041, 0]], "relaxed_in": "r²SCAN+rVV10", "starting_structure": "a calculated one from the Open Quantum Materials Database"}, "values": {"electron_mass_mₑ": 0.71, "electron_masses_by_direction_mₑ": {"along a": 0.43, "along c": 0.64, "along b": 3.2}, "electron_density_of_states_mass_mₑ": 0.91, "effective_density_of_conduction_states_at_300_K_per_cm3": 2.2e+19, "conduction_bottom_at": "Γ", "distance_to_the_next_conduction_band_eV": 0.52, "hole_mass_mₑ": 0.65, "hole_masses_by_direction_mₑ": {"along a": 0.32, "along c": 0.81, "along b": 3.1}, "hole_density_of_states_mass_mₑ": 0.84, "effective_density_of_valence_states_at_300_K_per_cm3": 1.9e+19, "valence_top_at": "zone-boundary point k = (0, 1, 0)", "distance_to_the_next_valence_band_eV": 0.11}, "ground_state": {"method": "r²SCAN+rVV10", "program": "dft", "energy_above_hull_meV_per_atom": 0, "magnetic_order": "none"}, "notes_on_the_results": {"notes": ["Spin–orbit coupling may invert these bands, which would make these masses false.", "The remaining notes are on the crystal's structure and ground state.", "In r²SCAN+rVV10, a gap as narrow as this crystal's is often half the real one, or less."]}, "run_times": {"this_property": ["r²SCAN+rVV10 single point with band energies, 6 runs (12 atoms, 72 k-points): from 9 s (bands at 26 k-points) to 57 s (bands at 320 k-points) on 16 vCPUs (Intel Xeon), summing to 3.0 min.", "BoltzTraP2, band interpolation and Boltzmann transport (12 atoms, 5 bands, 662 irreducible k-points): 16 s on 4 vCPUs (Intel Xeon).", "Together these used 49 vCPU-minutes."]}}